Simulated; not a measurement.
{"formula": "Sc3Pd2Al7", "space_group": "R-3m", "property": "electric field gradients and quadrupole couplings", "method": {"name": "r²SCAN", "program": "our DFT code", "known_error": "In our tests on 74 crystals, 83 quadrupole couplings of various elements lay typically 10% from the measured ones, and within 25% four times in five, though small ones can be far off."}, "notes": ["The gradients are for atoms at rest. Vzz is the tensor's principal value of largest size. A coupling is the size of eQVzz/h, for the isotope's tabulated quadrupole moment Q (Stone, IAEA, INDC(NDS)-0833, 2021). A site's number counts its element's sites in the structure's order.", "The gradient at Pd is what is left of large parts that cancel. In our repeats of gradients over 0.3 × 10²¹ V/m² that passed our other checks, our DFT code's and VASP's sizes differed by over a quarter at 3 of 36 sites of Pd and 12 of 55 of Pt."], "caution": "Some of these results are doubtful; see the notes after them.", "values": {"sites": {"Sc1": {"Vzz_1e21_V_per_m2": 2.73, "asymmetry": 0.0, "isotope": "45Sc", "quadrupole_coupling_size_MHz": 14.5, "highest_NQR_line_MHz": 3.11}, "Sc2": {"Vzz_1e21_V_per_m2": 0.45, "asymmetry": 0.0, "isotope": "45Sc", "quadrupole_coupling_size_MHz": 2.37, "highest_NQR_line_MHz": 0.507}, "Pd": {"Vzz_1e21_V_per_m2": 1.01, "asymmetry": 0.0, "isotope": "105Pd", "quadrupole_coupling_size_MHz": 16.1, "highest_NQR_line_MHz": 4.83}, "Al1": {"Vzz_1e21_V_per_m2": 0.41, "asymmetry": 0.0, "Vzz_axis": "along c", "isotope": "27Al", "quadrupole_coupling_size_MHz": 1.47, "highest_NQR_line_MHz": 0.44}, "Al2": {"Vzz_1e21_V_per_m2": -1.15, "asymmetry": 0.34, "Vzz_axis": "at 28° to its shortest bond (to Pd)", "isotope": "27Al", "quadrupole_coupling_size_MHz": 4.07, "highest_NQR_line_MHz": 1.19}}}, "structure": {"cell": {"a": 5.325, "c": 25.335}, "sites": [["Sc", "3a", 0, 0, 0], ["Sc", "6c", 0, 0, 0.1449], ["Pd", "6c", 0, 0, 0.3349], ["Al", "3b", 0, 0, 0.5], ["Al", "18h", 0.1638, 0.8362, 0.2522]], "relaxed_in": "r²SCAN", "starting_structure": "a calculated one from the Alexandria database"}, "ground_state": {"method": "r²SCAN", "program": "our DFT code", "energy_above_hull_meV_per_atom": 25, "magnetic_order": "none"}, "notes_on_the_results": {"notes": ["At Al1, a coarser mesh of k-points changes the gradient by 9%.", "By Löwdin's projections, Al1's p orbital along the axis of Vzz holds 0.69 electrons, and the two across it 0.86 each on average; Al2's p orbital along the axis of Vzz holds 0.92 electrons, and the two across it 0.78 each on average. These counts move charge from anions to cations, so they compare only between sites with like neighbours, and to about 0.03 electron. In our tests an imbalance of under 0.2 electron followed the gradient poorly.", "At Sc1, Sc2 and Pd, a coarser mesh of k-points may change the gradient by up to a quarter, or by 0.04 × 10²¹ V/m² where it is small."]}, "run_times": {"this_property": ["Our DFT code, r²SCAN single point with electric field gradients (12 atoms, 864 k-points): 7 s on 16 vCPUs (AMD EPYC).", "Our DFT code, r²SCAN single point with electric field gradients (12 atoms, 500 k-points): 14 s on 4 vCPUs (AMD EPYC).", "Our DFT code, r²SCAN single point (12 atoms, 500 k-points): 20 s on 4 vCPUs (AMD EPYC).", "Together these used 4.1 vCPU-minutes."]}}